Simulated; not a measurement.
{"material": "amorphous Al₀.₈Nb₀.₂O₁.₇ on 4H-SiC", "family": "amorphous insulators on GaN and silicon carbide", "design": {"channel": "4H-SiC", "host": "Al", "guest": "Nb", "share": 0.2, "nitrogen": 0}, "what": "one periodic stack of amorphous Al₀.₈Nb₀.₂O₁.₇ and 4H-SiC(0001), with two interfaces", "formula": "Al32Nb8C120H24O80Si120", "method": "Quenched from the melt with the learned potential PET-MAD, and partly relaxed in r²SCAN with the channel's inner planes held. The barriers use this stack's line-up, HSE06 edges for the channel, and dielectric-dependent PBE0 edges for the vibrating glass. The channel is two mirrored halves, whose backs are capped with hydrogen and face each other across a gap.", "check_against_measurements": {"summary": "Barriers for holes were compared with 18 photoemission values from three groups, mostly of simple oxides on GaN. A change of insulator within one group's values was 0.63 eV off, against 1.03 eV for predicting no change, but among the metal oxides alone it was hardly better than predicting no change. Barriers for electrons failed the same check (1.6 eV off, no better than no change), and oxynitrides, the interface's own dipole and the other properties are unchecked.", "properties": {"barrier for holes": {"bar": "missed, with an error in a change of 0.63 eV, where 0.5 was allowed and predicting no change gives 1.03", "least_change_taken_as_resolved": "0.65 eV"}}, "failed": {"barrier for electrons": "an error in a change of 1.63 eV, against a bar of 0.50 and 1.60 for predicting no change"}}, "known_limit": "Against 12 measured cases on GaN and SiC, ten of this method's conduction edges were within about 0.8 eV, as often high as low. MgO's was about 3 eV too low, and that of an oxide of Al and Ti 1.5 eV too high. So a change in the barrier for electrons between insulators was no better than predicting none.", "caveats": ["By our own rule, a cell is partly crystallised if its cations' strongest Bragg peak is over half a perfect crystal's. Glassy ones have 0.15 to 0.4 of it, and some lie between.", "The hybrid's gaps of these glasses can miss those of real films by about 2 eV either way. Silica's is 9.9 eV against a measured 8.9 (Afanas'ev and Stesmans, 2000), and MgO's barriers on GaN are 2.3 eV for holes and 0.1 for electrons, against a measured 1.2 and 2.8 (Supardan and colleagues, 2019)."], "against_photoemission": "This very pair wasn't compared. In the check's Al₂O₃ on 4H-SiC, the insulator's conduction edge over the channel's valence edge is 0.82 eV below one group's measured value, and the barrier for holes is 0.71 eV above one group's measured value. This design may miss by another amount.", "quench_ps": 13.8, "partly_crystallised": false, "strongest_bragg_peak_of_the_cations": 0.334, "barriers_ev": {"electrons": 0.852, "holes": 2.689}, "r2scan_gap_at_one_k_point_ev": 2.349, "largest_force_left_ev_angstrom": 0.056, "structure_from_learned_potential": {"lattice_angstrom": [[9.228, 5.328, 0.0], [-9.228, 5.328, 0.0], [0.0, 0.0, 44.894]], "sites_fractional": [["Si", 0.9975, 0.5069, 0.6111], ["Si", 0.1697, 0.8381, 0.6103], ["Si", 0.995, 0.0013, 0.6109], ["Si", 0.1624, 0.3346, 0.611], ["Si", 0.3285, 0.6687, 0.6117], ["Si", 0.3328, 0.1671, 0.6094], ["Si", 0.4966, 0.5004, 0.6112], ["Si", 0.6612, 0.8341, 0.6102], ["Si", 0.498, 0.0013, 0.6091], ["Si", 0.6604, 0.3338, 0.6112], ["Si", 0.8341, 0.6686, 0.6108], ["Si", 0.8314, 0.1706, 0.6122], ["C", 0.1655, 0.6703, 0.5963], ["C", 0.3325, 0.0017, 0.5955], ["C", 0.1633, 0.1662, 0.5972], ["C", 0.3306, 0.502, 0.5977], ["C", 0.4959, 0.8333, 0.5961], ["C", 0.4961, 0.3354, 0.596], ["C", 0.6657, 0.6678, 0.5976], ["C", 0.8304, 0.0025, 0.5971], ["C", 0.6658, 0.1688, 0.5971], ["C", 0.8286, 0.5007, 0.5968], ["C", 0.0003, 0.8368, 0.5972], ["C", 0.9967, 0.337, 0.5973], ["Si", 0.1667, 0.6674, 0.5544], ["Si", 0.3331, 0.9999, 0.5538], ["Si", 0.1657, 0.1663, 0.5546], ["Si", 0.3327, 0.5005, 0.555], ["Si", 0.499, 0.833, 0.5542], ["Si", 0.4994, 0.334, 0.5543], ["Si", 0.6664, 0.6663, 0.5548], ["Si", 0.8329, 0.0007, 0.5546], ["Si", 0.6671, 0.1673, 0.5547], ["Si", 0.8323, 0.4999, 0.5547], ["Si", 0.0001, 0.8341, 0.5545], ["Si", 0.9991, 0.334, 0.5549], ["C", 0.1667, 0.5, 0.5404], ["C", 0.3333, 0.8333, 0.5404], ["C", 0.1667, 1.0, 0.5404], ["C", 0.3333, 0.3333, 0.5404], ["C", 0.5, 0.6667, 0.5404], ["C", 0.5, 0.1667, 0.5404], ["C", 0.6667, 0.5, 0.5404], ["C", 0.8333, 0.8333, 0.5404], ["C", 0.6667, 1.0, 0.5404], ["C", 0.8333, 0.3333, 0.5404], ["C", 0.0, 0.6667, 0.5404], ["C", 0.0, 0.1667, 0.5404], ["Si", 0.1667, 0.5, 0.4982], ["Si", 0.3333, 0.8333, 0.4982], ["Si", 0.1667, 1.0, 0.4982], ["Si", 0.3333, 0.3333, 0.4982], ["Si", 0.5, 0.6667, 0.4982], ["Si", 0.5, 0.1667, 0.4982], ["Si", 0.6667, 0.5, 0.4982], ["Si", 0.8333, 0.8333, 0.4982], ["Si", 0.6667, 1.0, 0.4982], ["Si", 0.8333, 0.3333, 0.4982], ["Si", 0.0, 0.6667, 0.4982], ["Si", 0.0, 0.1667, 0.4982], ["C", 0.1667, 0.6667, 0.4842], ["C", 0.3333, 0.0, 0.4842], ["C", 0.1667, 0.1667, 0.4842], ["C", 0.3333, 0.5, 0.4842], ["C", 0.5, 0.8333, 0.4842], ["C", 0.5, 0.3333, 0.4842], ["C", 0.6667, 0.6667, 0.4842], ["C", 0.8333, 0.0, 0.4842], ["C", 0.6667, 0.1667, 0.4842], ["C", 0.8333, 0.5, 0.4842], ["C", 0.0, 0.8333, 0.4842], ["C", 0.0, 0.3333, 0.4842], ["Si", 0.1667, 0.6667, 0.4422], ["Si", 0.3333, 0.0, 0.4422], ["Si", 0.1667, 0.1667, 0.4422], ["Si", 0.3333, 0.5, 0.4422], ["Si", 0.5, 0.8333, 0.4422], ["Si", 0.5, 0.3333, 0.4422], ["Si", 0.6667, 0.6667, 0.4422], ["Si", 0.8333, 0.0, 0.4422], ["Si", 0.6667, 0.1667, 0.4422], ["Si", 0.8333, 0.5, 0.4422], ["Si", 0.0, 0.8333, 0.4422], ["Si", 0.0, 0.3333, 0.4422], ["C", 1.0, 0.5, 0.4283], ["C", 0.1667, 0.8333, 0.4283], ["C", 0.0, 0.0, 0.4283], ["C", 0.1667, 0.3333, 0.4283], ["C", 0.3333, 0.6667, 0.4283], ["C", 0.3333, 0.1667, 0.4283], ["C", 0.5, 0.5, 0.4283], ["C", 0.6667, 0.8333, 0.4283], ["C", 0.5, 1.0, 0.4283], ["C", 0.6667, 0.3333, 0.4283], ["C", 0.8333, 0.6667, 0.4283], ["C", 0.8333, 0.1667, 0.4283], ["Si", 1.0, 0.5, 0.3861], ["Si", 0.1667, 0.8333, 0.3861], ["Si", 0.0, 0.0, 0.3861], ["Si", 0.1667, 0.3333, 0.3861], ["Si", 0.3333, 0.6667, 0.3861], ["Si", 0.3333, 0.1667, 0.3861], ["Si", 0.5, 0.5, 0.3861], ["Si", 0.6667, 0.8333, 0.3861], ["Si", 0.5, 1.0, 0.3861], ["Si", 0.6667, 0.3333, 0.3861], ["Si", 0.8333, 0.6667, 0.3861], ["Si", 0.8333, 0.1667, 0.3861], ["C", 0.1667, 0.6667, 0.372], ["C", 0.3333, 0.0, 0.372], ["C", 0.1667, 0.1667, 0.372], ["C", 0.3333, 0.5, 0.372], ["C", 0.5, 0.8333, 0.372], ["C", 0.5, 0.3333, 0.372], ["C", 0.6667, 0.6667, 0.372], ["C", 0.8333, 0.0, 0.372], ["C", 0.6667, 0.1667, 0.372], ["C", 0.8333, 0.5, 0.372], ["C", 0.0, 0.8333, 0.372], ["C", 0.0, 0.3333, 0.372], ["H", 0.1667, 0.6667, 0.3482], ["H", 0.3333, 0.0, 0.3482], ["H", 0.1667, 0.1667, 0.3482], ["H", 0.3333, 0.5, 0.3482], ["H", 0.5, 0.8333, 0.3482], ["H", 0.5, 0.3333, 0.3482], ["H", 0.6667, 0.6667, 0.3482], ["H", 0.8333, 0.0, 0.3482], ["H", 0.6667, 0.1667, 0.3482], ["H", 0.8333, 0.5, 0.3482], ["H", 0.0, 0.8333, 0.3482], ["H", 0.0, 0.3333, 0.3482], ["Si", 0.0008, 0.5001, 0.9987], ["Si", 0.1703, 0.8372, 0.0023], ["Si", 0.997, 0.9959, 0.9988], ["Si", 0.1775, 0.3382, 0.9961], ["Si", 0.3362, 0.6664, 0.0025], ["Si", 0.3427, 0.169, 0.9987], ["Si", 0.5045, 0.5056, 0.0008], ["Si", 0.6672, 0.8358, 0.9994], ["Si", 0.4978, 0.9955, 0.0002], ["Si", 0.6696, 0.3386, 0.9998], ["Si", 0.8383, 0.6701, 0.0015], ["Si", 0.8371, 0.1665, 0.9976], ["C", 0.1676, 0.6669, 0.0139], ["C", 0.3374, 0.0031, 0.015], ["C", 0.17, 0.1663, 0.0107], ["C", 0.3355, 0.4998, 0.0148], ["C", 0.5027, 0.834, 0.0151], ["C", 0.5029, 0.3362, 0.0139], ["C", 0.6713, 0.6716, 0.0139], ["C", 0.8343, 0.0007, 0.0136], ["C", 0.6681, 0.1678, 0.0119], ["C", 0.8353, 0.5009, 0.0145], ["C", 0.0025, 0.8354, 0.0153], ["C", 0.0057, 0.3341, 0.0115], ["Si", 0.1662, 0.6662, 0.0561], ["Si", 0.3342, 0.0012, 0.0565], ["Si", 0.1673, 0.1669, 0.0546], ["Si", 0.3328, 0.499, 0.0562], ["Si", 0.5009, 0.8337, 0.0566], ["Si", 0.5004, 0.3336, 0.056], ["Si", 0.6674, 0.668, 0.056], ["Si", 0.8335, 0.0001, 0.0556], ["Si", 0.6672, 0.1669, 0.0552], ["Si", 0.8336, 0.4998, 0.0562], ["Si", 0.0002, 0.834, 0.0566], ["Si", 0.0013, 0.3331, 0.0547], ["C", 0.1667, 0.5, 0.07], ["C", 0.3333, 0.8333, 0.07], ["C", 0.1667, 1.0, 0.07], ["C", 0.3333, 0.3333, 0.07], ["C", 0.5, 0.6667, 0.07], ["C", 0.5, 0.1667, 0.07], ["C", 0.6667, 0.5, 0.07], ["C", 0.8333, 0.8333, 0.07], ["C", 0.6667, 1.0, 0.07], ["C", 0.8333, 0.3333, 0.07], ["C", 0.0, 0.6667, 0.07], ["C", 0.0, 0.1667, 0.07], ["Si", 0.1667, 0.5, 0.1122], ["Si", 0.3333, 0.8333, 0.1122], ["Si", 0.1667, 1.0, 0.1122], ["Si", 0.3333, 0.3333, 0.1122], ["Si", 0.5, 0.6667, 0.1122], ["Si", 0.5, 0.1667, 0.1122], ["Si", 0.6667, 0.5, 0.1122], ["Si", 0.8333, 0.8333, 0.1122], ["Si", 0.6667, 1.0, 0.1122], ["Si", 0.8333, 0.3333, 0.1122], ["Si", 0.0, 0.6667, 0.1122], ["Si", 0.0, 0.1667, 0.1122], ["C", 0.1667, 0.6667, 0.1262], ["C", 0.3333, 0.0, 0.1262], ["C", 0.1667, 0.1667, 0.1262], ["C", 0.3333, 0.5, 0.1262], ["C", 0.5, 0.8333, 0.1262], ["C", 0.5, 0.3333, 0.1262], ["C", 0.6667, 0.6667, 0.1262], ["C", 0.8333, 0.0, 0.1262], ["C", 0.6667, 0.1667, 0.1262], ["C", 0.8333, 0.5, 0.1262], ["C", 0.0, 0.8333, 0.1262], ["C", 0.0, 0.3333, 0.1262], ["Si", 0.1667, 0.6667, 0.1683], ["Si", 0.3333, 0.0, 0.1683], ["Si", 0.1667, 0.1667, 0.1683], ["Si", 0.3333, 0.5, 0.1683], ["Si", 0.5, 0.8333, 0.1683], ["Si", 0.5, 0.3333, 0.1683], ["Si", 0.6667, 0.6667, 0.1683], ["Si", 0.8333, 0.0, 0.1683], ["Si", 0.6667, 0.1667, 0.1683], ["Si", 0.8333, 0.5, 0.1683], ["Si", 0.0, 0.8333, 0.1683], ["Si", 0.0, 0.3333, 0.1683], ["C", 1.0, 0.5, 0.1822], ["C", 0.1667, 0.8333, 0.1822], ["C", 0.0, 0.0, 0.1822], ["C", 0.1667, 0.3333, 0.1822], ["C", 0.3333, 0.6667, 0.1822], ["C", 0.3333, 0.1667, 0.1822], ["C", 0.5, 0.5, 0.1822], ["C", 0.6667, 0.8333, 0.1822], ["C", 0.5, 1.0, 0.1822], ["C", 0.6667, 0.3333, 0.1822], ["C", 0.8333, 0.6667, 0.1822], ["C", 0.8333, 0.1667, 0.1822], ["Si", 1.0, 0.5, 0.2243], ["Si", 0.1667, 0.8333, 0.2243], ["Si", 0.0, 0.0, 0.2243], ["Si", 0.1667, 0.3333, 0.2243], ["Si", 0.3333, 0.6667, 0.2243], ["Si", 0.3333, 0.1667, 0.2243], ["Si", 0.5, 0.5, 0.2243], ["Si", 0.6667, 0.8333, 0.2243], ["Si", 0.5, 1.0, 0.2243], ["Si", 0.6667, 0.3333, 0.2243], ["Si", 0.8333, 0.6667, 0.2243], ["Si", 0.8333, 0.1667, 0.2243], ["C", 0.1667, 0.6667, 0.2384], ["C", 0.3333, 0.0, 0.2384], ["C", 0.1667, 0.1667, 0.2384], ["C", 0.3333, 0.5, 0.2384], ["C", 0.5, 0.8333, 0.2384], ["C", 0.5, 0.3333, 0.2384], ["C", 0.6667, 0.6667, 0.2384], ["C", 0.8333, 0.0, 0.2384], ["C", 0.6667, 0.1667, 0.2384], ["C", 0.8333, 0.5, 0.2384], ["C", 0.0, 0.8333, 0.2384], ["C", 0.0, 0.3333, 0.2384], ["H", 0.1667, 0.6667, 0.2622], ["H", 0.3333, 0.0, 0.2622], ["H", 0.1667, 0.1667, 0.2622], ["H", 0.3333, 0.5, 0.2622], ["H", 0.5, 0.8333, 0.2622], ["H", 0.5, 0.3333, 0.2622], ["H", 0.6667, 0.6667, 0.2622], ["H", 0.8333, 0.0, 0.2622], ["H", 0.6667, 0.1667, 0.2622], ["H", 0.8333, 0.5, 0.2622], ["H", 0.0, 0.8333, 0.2622], ["H", 0.0, 0.3333, 0.2622], ["Al", 0.7192, 0.808, 0.7342], ["Al", 0.0248, 0.8433, 0.8229], ["Al", 0.5335, 0.2865, 0.9345], ["O", 0.3781, 0.1697, 0.962], ["O", 0.9705, 0.9634, 0.9627], ["Al", 0.3918, 0.1727, 0.7363], ["Nb", 0.9374, 0.0492, 0.8682], ["O", 0.8886, 0.0086, 0.9077], ["Al", 0.968, 0.7749, 0.7329], ["O", 0.6142, 0.0917, 0.8485], ["O", 0.4972, 0.4909, 0.6481], ["O", 0.4724, 0.697, 0.6923], ["O", 0.3155, 0.3144, 0.7426], ["O", 0.4426, 0.8043, 0.8699], ["Nb", 0.4911, 0.9975, 0.8792], ["O", 0.9841, 0.5012, 0.9629], ["O", 0.6404, 0.3249, 0.6468], ["O", 0.6472, 0.83, 0.6464], ["O", 0.0121, 0.411, 0.7491], ["O", 0.8638, 0.576, 0.7311], ["O", 0.4658, 0.9662, 0.9643], ["Nb", 0.6874, 0.6933, 0.8298], ["O", 0.383, 0.5979, 0.9129], ["O", 0.2814, 0.2866, 0.8047], ["O", 0.8915, 0.8694, 0.7468], ["O", 0.0228, 0.8066, 0.8635], ["O", 0.3468, 0.158, 0.6458], ["O", 0.6213, 0.9556, 0.9156], ["O", 0.8508, 0.7044, 0.813], ["O", 0.7315, 0.3054, 0.7034], ["O", 0.9769, 0.6919, 0.9191], ["Al", 0.5236, 0.8629, 0.6687], ["Al", 0.0192, 0.1774, 0.6681], ["O", 0.0012, 0.537, 0.6463], ["Nb", 0.4779, 0.4615, 0.7661], ["O", 0.5578, 0.4663, 0.8046], ["Al", 0.346, 0.0, 0.6696], ["Al", 0.0375, 0.6863, 0.6692], ["O", 0.7639, 0.4463, 0.9101], ["Al", 0.0338, 0.5732, 0.7346], ["O", 0.043, 0.1969, 0.7656], ["Al", 0.3296, 0.9946, 0.9407], ["O", 0.6001, 0.6218, 0.746], ["O", 0.0115, 0.8112, 0.6938], ["Al", 0.1358, 0.1199, 0.7852], ["O", 0.4656, 0.9088, 0.7977], ["Al", 0.5951, 0.0956, 0.8079], ["O", 0.7252, 0.5651, 0.8644], ["O", 0.6348, 0.0037, 0.6956], ["O", 0.106, 0.757, 0.751], ["Al", 0.7689, 0.1847, 0.6874], ["O", 0.9389, 0.2139, 0.7002], ["O", 0.1803, 0.8496, 0.648], ["Al", 0.4961, 0.3111, 0.6691], ["Al", 0.3823, 0.6216, 0.8725], ["Al", 0.5707, 0.6114, 0.681], ["O", 0.4649, 0.2915, 0.8571], ["Al", 0.2492, 0.437, 0.8111], ["O", 0.6558, 0.8464, 0.9623], ["Al", 0.783, 0.0008, 0.9388], ["O", 0.6768, 0.3638, 0.9626], ["O", 0.2335, 0.0559, 0.7621], ["O", 0.33, 0.8444, 0.9186], ["O", 0.5127, 0.5823, 0.8597], ["O", 0.9859, 0.5105, 0.8632], ["Al", 0.481, 0.7695, 0.7777], ["Al", 0.8506, 0.5221, 0.945], ["Al", 0.1697, 0.9672, 0.8814], ["O", 0.0609, 0.3814, 0.8091], ["O", 0.2305, 0.4737, 0.7075], ["Al", 0.539, 0.4449, 0.8773], ["O", 0.3488, 0.6697, 0.9663], ["Nb", 0.4554, 0.7952, 0.9343], ["O", 0.766, 0.1875, 0.7918], ["O", 0.5836, 0.4608, 0.6956], ["O", 0.7374, 0.7668, 0.6954], ["Al", 0.3731, 0.4589, 0.9387], ["O", 0.1692, 0.9718, 0.9199], ["O", 0.5565, 0.3405, 0.7489], ["O", 0.2139, 0.3569, 0.9602], ["O", 0.6096, 0.7579, 0.8025], ["O", 0.1753, 0.8434, 0.8077], ["O", 0.8571, 0.6757, 0.9648], ["O", 0.3441, 0.7706, 0.7527], ["O", 0.9761, 0.0001, 0.6495], ["Nb", 0.1262, 0.2965, 0.7246], ["O", 0.3244, 0.9836, 0.8652], ["Al", 0.8878, 0.8353, 0.6718], ["O", 0.1079, 0.6218, 0.698], ["Al", 0.4421, 0.28, 0.8198], ["O", 0.9447, 0.2233, 0.8615], ["O", 0.4467, 0.0402, 0.7441], ["Al", 0.0234, 0.8451, 0.9443], ["O", 0.4703, 0.3932, 0.9146], ["O", 0.6076, 0.8725, 0.7475], ["O", 0.1733, 0.8592, 0.9662], ["O", 0.1483, 0.3189, 0.6466], ["O", 0.4626, 0.1474, 0.8022], ["Al", 0.041, 0.3981, 0.8477], ["Al", 0.9401, 0.282, 0.7789], ["O", 0.8398, 0.1695, 0.6492], ["Nb", 0.2942, 0.9033, 0.7743], ["O", 0.8583, 0.6897, 0.6477], ["Al", 0.2815, 0.642, 0.6883], ["O", 0.1393, 0.1744, 0.6974], ["O", 0.8341, 0.1495, 0.9617], ["O", 0.3655, 0.5593, 0.784], ["O", 0.1275, 0.1003, 0.871], ["O", 0.3658, 0.8595, 0.6926], ["O", 0.5104, 0.5157, 0.9651], ["O", 0.3306, 0.6831, 0.648], ["O", 0.0379, 0.0092, 0.8149], ["O", 0.4869, 0.9916, 0.6459], ["Al", 0.4936, 0.9217, 0.7255], ["O", 0.7841, 0.8677, 0.8521], ["Al", 0.6953, 0.4251, 0.7206], ["Nb", 0.8979, 0.5985, 0.8821], ["O", 0.2374, 0.491, 0.8498], ["O", 0.4068, 0.1549, 0.6961], ["O", 0.4842, 0.1242, 0.9149]]}, "structure_after_r2scan": {"lattice_angstrom": [[9.228, 5.328, 0.0], [-9.228, 5.328, 0.0], [0.0, 0.0, 44.894]], "sites_fractional": [["Si", 0.9976, 0.5047, 0.6109], ["Si", 0.1696, 0.8362, 0.6101], ["Si", 0.9951, 0.999, 0.6107], ["Si", 0.1627, 0.3327, 0.6111], ["Si", 0.3294, 0.6671, 0.6113], ["Si", 0.3332, 0.1655, 0.6094], ["Si", 0.4973, 0.4985, 0.611], ["Si", 0.6616, 0.8321, 0.61], ["Si", 0.4986, 0.9998, 0.6089], ["Si", 0.6614, 0.3323, 0.611], ["Si", 0.834, 0.6669, 0.6105], ["Si", 0.8319, 0.1686, 0.612], ["C", 0.1659, 0.6686, 0.5963], ["C", 0.3328, 0.0002, 0.5955], ["C", 0.1638, 0.1647, 0.5973], ["C", 0.331, 0.5003, 0.5977], ["C", 0.4966, 0.8322, 0.5959], ["C", 0.4967, 0.3339, 0.5959], ["C", 0.6658, 0.6663, 0.5973], ["C", 0.8307, 0.0007, 0.5971], ["C", 0.6662, 0.1673, 0.5971], ["C", 0.8291, 0.4993, 0.5967], ["C", 0.0006, 0.8352, 0.5971], ["C", 0.9973, 0.3355, 0.5973], ["Si", 0.1669, 0.667, 0.5544], ["Si", 0.333, 0.9996, 0.5539], ["Si", 0.1659, 0.166, 0.5547], ["Si", 0.3327, 0.5, 0.555], ["Si", 0.4991, 0.8328, 0.5542], ["Si", 0.4995, 0.3337, 0.5543], ["Si", 0.6664, 0.666, 0.5547], ["Si", 0.8329, 0.0004, 0.5547], ["Si", 0.6673, 0.167, 0.5547], ["Si", 0.8322, 0.4995, 0.5547], ["Si", 0.0004, 0.8339, 0.5545], ["Si", 0.9992, 0.3338, 0.555], ["C", 0.1667, 0.5, 0.5404], ["C", 0.3333, 0.8333, 0.5404], ["C", 0.1667, 1.0, 0.5404], ["C", 0.3333, 0.3333, 0.5404], ["C", 0.5, 0.6667, 0.5404], ["C", 0.5, 0.1667, 0.5404], ["C", 0.6667, 0.5, 0.5404], ["C", 0.8333, 0.8333, 0.5404], ["C", 0.6667, 1.0, 0.5404], ["C", 0.8333, 0.3333, 0.5404], ["C", 0.0, 0.6667, 0.5404], ["C", 0.0, 0.1667, 0.5404], ["Si", 0.1667, 0.5, 0.4982], ["Si", 0.3333, 0.8333, 0.4982], ["Si", 0.1667, 1.0, 0.4982], ["Si", 0.3333, 0.3333, 0.4982], ["Si", 0.5, 0.6667, 0.4982], ["Si", 0.5, 0.1667, 0.4982], ["Si", 0.6667, 0.5, 0.4982], ["Si", 0.8333, 0.8333, 0.4982], ["Si", 0.6667, 1.0, 0.4982], ["Si", 0.8333, 0.3333, 0.4982], ["Si", 0.0, 0.6667, 0.4982], ["Si", 0.0, 0.1667, 0.4982], ["C", 0.1667, 0.6667, 0.4842], ["C", 0.3333, 0.0, 0.4842], ["C", 0.1667, 0.1667, 0.4842], ["C", 0.3333, 0.5, 0.4842], ["C", 0.5, 0.8333, 0.4842], ["C", 0.5, 0.3333, 0.4842], ["C", 0.6667, 0.6667, 0.4842], ["C", 0.8333, 0.0, 0.4842], ["C", 0.6667, 0.1667, 0.4842], ["C", 0.8333, 0.5, 0.4842], ["C", 0.0, 0.8333, 0.4842], ["C", 0.0, 0.3333, 0.4842], ["Si", 0.1667, 0.6667, 0.4422], ["Si", 0.3333, 0.0, 0.4422], ["Si", 0.1667, 0.1667, 0.4422], ["Si", 0.3333, 0.5, 0.4422], ["Si", 0.5, 0.8333, 0.4422], ["Si", 0.5, 0.3333, 0.4422], ["Si", 0.6667, 0.6667, 0.4422], ["Si", 0.8333, 0.0, 0.4422], ["Si", 0.6667, 0.1667, 0.4422], ["Si", 0.8333, 0.5, 0.4422], ["Si", 0.0, 0.8333, 0.4422], ["Si", 0.0, 0.3333, 0.4422], ["C", 1.0, 0.5, 0.4283], ["C", 0.1667, 0.8333, 0.4283], ["C", 0.0, 0.0, 0.4283], ["C", 0.1667, 0.3333, 0.4283], ["C", 0.3333, 0.6667, 0.4283], ["C", 0.3333, 0.1667, 0.4283], ["C", 0.5, 0.5, 0.4283], ["C", 0.6667, 0.8333, 0.4283], ["C", 0.5, 1.0, 0.4283], ["C", 0.6667, 0.3333, 0.4283], ["C", 0.8333, 0.6667, 0.4283], ["C", 0.8333, 0.1667, 0.4283], ["Si", 1.0, 0.5, 0.3861], ["Si", 0.1667, 0.8333, 0.3861], ["Si", 0.0, 0.0, 0.3861], ["Si", 0.1667, 0.3333, 0.3861], ["Si", 0.3333, 0.6667, 0.3861], ["Si", 0.3333, 0.1667, 0.3861], ["Si", 0.5, 0.5, 0.3861], ["Si", 0.6667, 0.8333, 0.3861], ["Si", 0.5, 1.0, 0.3861], ["Si", 0.6667, 0.3333, 0.3861], ["Si", 0.8333, 0.6667, 0.3861], ["Si", 0.8333, 0.1667, 0.3861], ["C", 0.1667, 0.6667, 0.372], ["C", 0.3333, 0.0, 0.372], ["C", 0.1667, 0.1667, 0.372], ["C", 0.3333, 0.5, 0.372], ["C", 0.5, 0.8333, 0.372], ["C", 0.5, 0.3333, 0.372], ["C", 0.6667, 0.6667, 0.372], ["C", 0.8333, 0.0, 0.372], ["C", 0.6667, 0.1667, 0.372], ["C", 0.8333, 0.5, 0.372], ["C", 0.0, 0.8333, 0.372], ["C", 0.0, 0.3333, 0.372], ["H", 0.1667, 0.6667, 0.3482], ["H", 0.3333, 0.0, 0.3482], ["H", 0.1667, 0.1667, 0.3482], ["H", 0.3333, 0.5, 0.3482], ["H", 0.5, 0.8333, 0.3482], ["H", 0.5, 0.3333, 0.3482], ["H", 0.6667, 0.6667, 0.3482], ["H", 0.8333, 0.0, 0.3482], ["H", 0.6667, 0.1667, 0.3482], ["H", 0.8333, 0.5, 0.3482], ["H", 0.0, 0.8333, 0.3482], ["H", 0.0, 0.3333, 0.3482], ["Si", 0.0003, 0.4984, 0.9987], ["Si", 0.1692, 0.8353, 0.0023], ["Si", 0.9956, 0.9942, 0.9987], ["Si", 0.1769, 0.3364, 0.9961], ["Si", 0.3354, 0.6648, 0.0026], ["Si", 0.3411, 0.1665, 0.999], ["Si", 0.5036, 0.5037, 0.0007], ["Si", 0.6661, 0.8334, 0.0001], ["Si", 0.4968, 0.9933, 0.0003], ["Si", 0.6683, 0.3363, 0.9998], ["Si", 0.837, 0.6678, 0.0013], ["Si", 0.8362, 0.1648, 0.9975], ["C", 0.167, 0.6657, 0.0138], ["C", 0.3363, 0.0011, 0.015], ["C", 0.1687, 0.1643, 0.0105], ["C", 0.335, 0.4984, 0.0147], ["C", 0.5018, 0.8324, 0.0151], ["C", 0.5019, 0.3345, 0.0138], ["C", 0.6704, 0.6693, 0.0138], ["C", 0.8337, 0.9995, 0.0136], ["C", 0.6674, 0.1661, 0.0116], ["C", 0.8344, 0.4992, 0.0143], ["C", 0.0015, 0.8337, 0.015], ["C", 0.005, 0.3325, 0.0113], ["Si", 0.1661, 0.6659, 0.0561], ["Si", 0.334, 0.0006, 0.0565], ["Si", 0.1668, 0.1662, 0.0547], ["Si", 0.3329, 0.4989, 0.0562], ["Si", 0.5007, 0.8334, 0.0566], ["Si", 0.5, 0.3332, 0.0559], ["Si", 0.6673, 0.6675, 0.0561], ["Si", 0.8334, 0.9999, 0.0557], ["Si", 0.6669, 0.1666, 0.0551], ["Si", 0.8333, 0.4995, 0.0561], ["Si", 0.9999, 0.8336, 0.0565], ["Si", 0.0014, 0.3329, 0.0547], ["C", 0.1667, 0.5, 0.07], ["C", 0.3333, 0.8333, 0.07], ["C", 0.1667, 1.0, 0.07], ["C", 0.3333, 0.3333, 0.07], ["C", 0.5, 0.6667, 0.07], ["C", 0.5, 0.1667, 0.07], ["C", 0.6667, 0.5, 0.07], ["C", 0.8333, 0.8333, 0.07], ["C", 0.6667, 1.0, 0.07], ["C", 0.8333, 0.3333, 0.07], ["C", 0.0, 0.6667, 0.07], ["C", 0.0, 0.1667, 0.07], ["Si", 0.1667, 0.5, 0.1122], ["Si", 0.3333, 0.8333, 0.1122], ["Si", 0.1667, 1.0, 0.1122], ["Si", 0.3333, 0.3333, 0.1122], ["Si", 0.5, 0.6667, 0.1122], ["Si", 0.5, 0.1667, 0.1122], ["Si", 0.6667, 0.5, 0.1122], ["Si", 0.8333, 0.8333, 0.1122], ["Si", 0.6667, 1.0, 0.1122], ["Si", 0.8333, 0.3333, 0.1122], ["Si", 0.0, 0.6667, 0.1122], ["Si", 0.0, 0.1667, 0.1122], ["C", 0.1667, 0.6667, 0.1262], ["C", 0.3333, 0.0, 0.1262], ["C", 0.1667, 0.1667, 0.1262], ["C", 0.3333, 0.5, 0.1262], ["C", 0.5, 0.8333, 0.1262], ["C", 0.5, 0.3333, 0.1262], ["C", 0.6667, 0.6667, 0.1262], ["C", 0.8333, 0.0, 0.1262], ["C", 0.6667, 0.1667, 0.1262], ["C", 0.8333, 0.5, 0.1262], ["C", 0.0, 0.8333, 0.1262], ["C", 0.0, 0.3333, 0.1262], ["Si", 0.1667, 0.6667, 0.1683], ["Si", 0.3333, 0.0, 0.1683], ["Si", 0.1667, 0.1667, 0.1683], ["Si", 0.3333, 0.5, 0.1683], ["Si", 0.5, 0.8333, 0.1683], ["Si", 0.5, 0.3333, 0.1683], ["Si", 0.6667, 0.6667, 0.1683], ["Si", 0.8333, 0.0, 0.1683], ["Si", 0.6667, 0.1667, 0.1683], ["Si", 0.8333, 0.5, 0.1683], ["Si", 0.0, 0.8333, 0.1683], ["Si", 0.0, 0.3333, 0.1683], ["C", 1.0, 0.5, 0.1822], ["C", 0.1667, 0.8333, 0.1822], ["C", 0.0, 0.0, 0.1822], ["C", 0.1667, 0.3333, 0.1822], ["C", 0.3333, 0.6667, 0.1822], ["C", 0.3333, 0.1667, 0.1822], ["C", 0.5, 0.5, 0.1822], ["C", 0.6667, 0.8333, 0.1822], ["C", 0.5, 1.0, 0.1822], ["C", 0.6667, 0.3333, 0.1822], ["C", 0.8333, 0.6667, 0.1822], ["C", 0.8333, 0.1667, 0.1822], ["Si", 1.0, 0.5, 0.2243], ["Si", 0.1667, 0.8333, 0.2243], ["Si", 0.0, 0.0, 0.2243], ["Si", 0.1667, 0.3333, 0.2243], ["Si", 0.3333, 0.6667, 0.2243], ["Si", 0.3333, 0.1667, 0.2243], ["Si", 0.5, 0.5, 0.2243], ["Si", 0.6667, 0.8333, 0.2243], ["Si", 0.5, 1.0, 0.2243], ["Si", 0.6667, 0.3333, 0.2243], ["Si", 0.8333, 0.6667, 0.2243], ["Si", 0.8333, 0.1667, 0.2243], ["C", 0.1667, 0.6667, 0.2384], ["C", 0.3333, 0.0, 0.2384], ["C", 0.1667, 0.1667, 0.2384], ["C", 0.3333, 0.5, 0.2384], ["C", 0.5, 0.8333, 0.2384], ["C", 0.5, 0.3333, 0.2384], ["C", 0.6667, 0.6667, 0.2384], ["C", 0.8333, 0.0, 0.2384], ["C", 0.6667, 0.1667, 0.2384], ["C", 0.8333, 0.5, 0.2384], ["C", 0.0, 0.8333, 0.2384], ["C", 0.0, 0.3333, 0.2384], ["H", 0.1667, 0.6667, 0.2622], ["H", 0.3333, 0.0, 0.2622], ["H", 0.1667, 0.1667, 0.2622], ["H", 0.3333, 0.5, 0.2622], ["H", 0.5, 0.8333, 0.2622], ["H", 0.5, 0.3333, 0.2622], ["H", 0.6667, 0.6667, 0.2622], ["H", 0.8333, 0.0, 0.2622], ["H", 0.6667, 0.1667, 0.2622], ["H", 0.8333, 0.5, 0.2622], ["H", 0.0, 0.8333, 0.2622], ["H", 0.0, 0.3333, 0.2622], ["Al", 0.7231, 0.7997, 0.7341], ["Al", 0.0287, 0.8326, 0.8225], ["Al", 0.5268, 0.276, 0.9356], ["O", 0.3758, 0.1639, 0.9622], ["O", 0.9652, 0.9601, 0.9623], ["Al", 0.3961, 0.1626, 0.7361], ["Nb", 0.9366, 0.0403, 0.8685], ["O", 0.8855, 0.9952, 0.9077], ["Al", 0.9711, 0.7649, 0.7328], ["O", 0.6153, 0.0817, 0.8487], ["O", 0.4987, 0.4876, 0.648], ["O", 0.4735, 0.6895, 0.6923], ["O", 0.318, 0.3067, 0.7428], ["O", 0.4437, 0.7964, 0.8701], ["Nb", 0.4923, 0.9896, 0.8797], ["O", 0.9836, 0.4988, 0.963], ["O", 0.6423, 0.3224, 0.6466], ["O", 0.6466, 0.8248, 0.6461], ["O", 0.0157, 0.4008, 0.749], ["O", 0.8664, 0.5661, 0.7309], ["O", 0.4641, 0.961, 0.9643], ["Nb", 0.6915, 0.684, 0.8296], ["O", 0.389, 0.5935, 0.9128], ["O", 0.2852, 0.277, 0.8044], ["O", 0.8948, 0.8591, 0.7468], ["O", 0.0257, 0.7992, 0.863], ["O", 0.3487, 0.1557, 0.6458], ["O", 0.6238, 0.9496, 0.9159], ["O", 0.8537, 0.6924, 0.8129], ["O", 0.7328, 0.2954, 0.7031], ["O", 0.9757, 0.6918, 0.9185], ["Al", 0.5213, 0.8547, 0.6679], ["Al", 0.0213, 0.1728, 0.6679], ["O", 0.0014, 0.5334, 0.6461], ["Nb", 0.4821, 0.4527, 0.7661], ["O", 0.5622, 0.4544, 0.8044], ["Al", 0.3477, 0.9947, 0.6694], ["Al", 0.0417, 0.6817, 0.6691], ["O", 0.7751, 0.4407, 0.9097], ["Al", 0.0365, 0.5626, 0.7343], ["O", 0.0456, 0.1865, 0.7653], ["Al", 0.3286, 0.9869, 0.9409], ["O", 0.6039, 0.6136, 0.746], ["O", 0.012, 0.8028, 0.6937], ["Al", 0.14, 0.1102, 0.7846], ["O", 0.4691, 0.8985, 0.7971], ["Al", 0.5971, 0.0848, 0.8082], ["O", 0.7278, 0.5579, 0.8647], ["O", 0.6362, 0.9942, 0.6951], ["O", 0.1095, 0.7465, 0.7506], ["Al", 0.7707, 0.175, 0.687], ["O", 0.94, 0.2038, 0.7004], ["O", 0.1813, 0.8459, 0.6479], ["Al", 0.4972, 0.3054, 0.6686], ["Al", 0.386, 0.6144, 0.8724], ["Al", 0.5736, 0.6058, 0.6807], ["O", 0.4686, 0.284, 0.8571], ["Al", 0.2523, 0.4267, 0.8111], ["O", 0.6548, 0.8412, 0.9626], ["Al", 0.7889, 0.994, 0.94], ["O", 0.675, 0.3608, 0.9623], ["O", 0.2383, 0.0472, 0.7615], ["O", 0.3314, 0.8385, 0.9185], ["O", 0.5149, 0.5734, 0.8592], ["O", 0.9904, 0.5046, 0.8624], ["Al", 0.4847, 0.7594, 0.7772], ["Al", 0.8497, 0.518, 0.9452], ["Al", 0.17, 0.9584, 0.8812], ["O", 0.0642, 0.3702, 0.809], ["O", 0.2308, 0.4654, 0.707], ["Al", 0.5416, 0.4368, 0.8773], ["O", 0.3479, 0.6664, 0.9662], ["Nb", 0.458, 0.7908, 0.9348], ["O", 0.768, 0.177, 0.7918], ["O", 0.586, 0.4543, 0.6954], ["O", 0.7396, 0.7607, 0.6953], ["Al", 0.3736, 0.4531, 0.9387], ["O", 0.1703, 0.9673, 0.9196], ["O", 0.5594, 0.3312, 0.7484], ["O", 0.2142, 0.3531, 0.9601], ["O", 0.6122, 0.7451, 0.8018], ["O", 0.1788, 0.8313, 0.8072], ["O", 0.8564, 0.6726, 0.9645], ["O", 0.3485, 0.7604, 0.752], ["O", 0.9772, 0.9957, 0.6494], ["Nb", 0.1297, 0.2889, 0.7246], ["O", 0.3259, 0.9757, 0.8655], ["Al", 0.8904, 0.8304, 0.6716], ["O", 0.1105, 0.6148, 0.6978], ["Al", 0.4448, 0.2691, 0.8199], ["O", 0.9457, 0.2147, 0.8614], ["O", 0.4504, 0.0301, 0.7437], ["Al", 0.022, 0.8424, 0.9442], ["O", 0.4713, 0.386, 0.9147], ["O", 0.6118, 0.8638, 0.7471], ["O", 0.1713, 0.8564, 0.966], ["O", 0.1489, 0.3158, 0.6467], ["O", 0.4649, 0.1366, 0.8021], ["Al", 0.0443, 0.3901, 0.8476], ["Al", 0.9426, 0.2711, 0.7789], ["O", 0.8412, 0.166, 0.6491], ["Nb", 0.2978, 0.8929, 0.7739], ["O", 0.8572, 0.6866, 0.6473], ["Al", 0.2834, 0.6345, 0.688], ["O", 0.1419, 0.1684, 0.697], ["O", 0.8337, 0.1457, 0.9616], ["O", 0.3674, 0.5487, 0.7837], ["O", 0.126, 0.0903, 0.8705], ["O", 0.367, 0.8529, 0.6923], ["O", 0.5102, 0.5134, 0.9649], ["O", 0.3344, 0.6816, 0.6479], ["O", 0.0432, 0.9977, 0.8138], ["O", 0.4875, 0.9878, 0.6458], ["Al", 0.4968, 0.9112, 0.7249], ["O", 0.7871, 0.8594, 0.8513], ["Al", 0.6979, 0.4162, 0.7199], ["Nb", 0.9017, 0.5905, 0.8822], ["O", 0.2409, 0.4826, 0.8497], ["O", 0.4089, 0.1481, 0.696], ["O", 0.4845, 0.1179, 0.9152]]}, "definitions": "The barrier for holes is the channel's valence edge less the insulator's, and that for electrons is the insulator's conduction edge less the channel's. By our own rule, the glass's valence edge passes over one filled level for every 20 anions, which in oxides usually puts it 0.2 to 0.7 eV under the highest, and with nitrogen can put it further. Its conduction edge passes over up to as many empty levels that are spread over fewer than ten atoms.", "run_times": ["r²SCAN and HSE06 on the channel's crystal (8 atoms): 8 s on 16 vCPUs (Intel Xeon).", "melt, quench and vibrations of the glass with PET-MAD, 6 runs (119 atoms): 934 to 1,156 s each on 4 vCPUs (Intel Xeon).", "r²SCAN relaxation of the glass in the DFT code, 6 runs (119 atoms): 106 to 622 s each on 16 vCPUs (AMD EPYC, Intel Xeon).", "levels of the glass in the DFT code, once with HSE06 and twice with dielectric-dependent PBE0, 6 runs (119 atoms): 239 to 442 s each on 16 vCPUs (AMD EPYC, Intel Xeon).", "melt and quench of the insulator on the channel with PET-MAD, 10 runs (288 atoms): 848 to 2,480 s each on 16 vCPUs (AMD EPYC, Intel Xeon).", "r²SCAN relaxation of the stack in the DFT code, 10 runs (384 atoms): 169 to 578 s each on 16 vCPUs (Intel Xeon)."]}